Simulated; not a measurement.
{"formula": "SrGa2O4", "space_group": "P2_1/c", "property": "point defect", "of": {"defect": "interstitial H"}, "method": {"name": "DD-RSH-CAM supercell at one k-point, with the atoms held where r²SCAN left them after a search in PBEsol, and corrected for its size", "program": "VASP 6.6.1, with our DFT code for the band gap and the permittivities, and pydefect 0.10.1 for the correction", "known_error": "Hydrogen's levels were 0.13 eV from measured ones on average in eight semiconductors, though in wide gaps it came out deep where a shallow state is also seen."}, "notes": ["Charges from +1 to −1 were calculated, in a supercell of 112 atoms whose images lie 12.3 Å apart. There, at one mean-value k-point, away from Γ, VASP relaxed eleven defect structures with PBEsol, and then, with r²SCAN, the best at each charge that the defect held. A relaxation stops, often at its first step in the second functional, once it is predicted to gain under 4 meV more in the first or 8 meV in the second, and that gain is counted. One that runs out of steps may have up to 50 meV left. The size correction (after Kumagai and Oba) uses a static permittivity of 8.4 to 11.0 by axis.", "Only its likeliest places were calculated, so a lower one may have been missed. Only the nearest neighbours are listed, so longer bonds may be left out.", "In our tests on nine oxides of Zn, Cd or main-group metals, DD-RSH-CAM's gap was always wider than the measured one, by 0.7 eV on average. So this gap may be too wide, and levels may lie nearer one edge or both than is given.", "The remaining notes are on the crystal's structure and ground state.", "The gap in r²SCAN is typically 20 to 30% too narrow, by our tests."], "structure": {"cell": {"a": 8.387, "b": 8.99, "c": 10.687, "beta": 93.98}, "sites": [["Sr", "4e", 0.0041, 0.2119, 0.3692], ["Sr", "4e", 0.4639, 0.7374, 0.151], ["Ga", "4e", 0.1777, 0.0559, 0.1402], ["Ga", "4e", 0.2201, 0.5645, 0.3697], ["Ga", "4e", 0.2945, 0.1078, 0.6206], ["Ga", "4e", 0.3043, 0.5948, 0.8901], ["O", "4e", 0.0212, 0.0114, 0.8203], ["O", "4e", 0.1524, 0.2439, 0.076], ["O", "4e", 0.2173, 0.5647, 0.0419], ["O", "4e", 0.2261, 0.7495, 0.2926], ["O", "4e", 0.2594, 0.5859, 0.5395], ["O", "4e", 0.2829, 0.0792, 0.2983], ["O", "4e", 0.3516, 0.0585, 0.7859], ["O", "4e", 0.4903, 0.161, 0.5669]], "relaxed_in": "r²SCAN", "starting_structure": "a calculated one from the Materials Project"}, "values": {"host_band_gap_eV": 6.94, "stable_charges": [1, -1], "transition_levels": [{"charges": "+1/-1", "above_valence_band_eV": 5.7, "below_conduction_band_eV": 1.24}]}, "ground_state": {"method": "r²SCAN", "program": "our DFT code", "energy_above_hull_meV_per_atom": 0, "magnetic_order": "none"}, "notes_on_the_results": {"notes": ["VASP then ran DD-RSH-CAM on three of the defect's structures and on the perfect cell, with the atoms held. Those are the states that were stable in r²SCAN or might become so, and the hybrid hasn't tested any other charge. The valence-band top is the perfect cell's highest level, moved by r²SCAN's step from its k-point to the true top, and the gap of 6.9 eV is DD-RSH-CAM's by our DFT code. DD-RSH-CAM's share of exact exchange falls from 100% at short range to 32% at long range, which is the inverse of the crystal's electronic permittivity, and is half way between at 0.4 Å.", "As the Fermi level rises through the gap, the defect's charge goes from +1 to −1. (+1/−1) lies 5.70 eV above the valence-band top and 1.24 eV below the conduction-band bottom. It takes more than one electron at once (negative U), and there the charge 0 lies 1.19 eV higher by a hydrogen-like estimate.", "Counting from the valence-band top, the study from r²SCAN's energies, in HSE06's gap of 4.9 eV, has (+1/−1) at 4.06 eV. That puts (+1/−1) 0.87 eV below HSE06's conduction-band bottom.", "At a charge of +1, it has 1 O at 1.01 Å. At a charge of −1, it has 1 Ga at 1.72 Å."]}, "run_times": {"this_property": ["Our DFT code, r²SCAN DFPT permittivity and Born charges with their ground state (56 atoms, 12 k-points, further k-points of its own for the field's response): 93 s on 16 vCPUs (AMD EPYC).", "Our DFT code, RPA@r²SCAN dielectric matrix at one q-point with its ground state (56 atoms, 1 k-point, 3,353 empty bands, 100 eV screening cutoff): 3.3 min on 16 vCPUs (AMD EPYC).", "Our DFT code, DD-RSH-CAM single point (56 atoms, 8 k-points): 4.0 min on 32 vCPUs (AMD EPYC).", "Our DFT code, r²SCAN single point (56 atoms, 12 k-points): 14 s on 16 vCPUs (AMD EPYC).", "Our DFT code, HSE06 single point (56 atoms, 8 k-points): 3.0 min on 32 vCPUs (AMD EPYC).", "Our DFT code, r²SCAN single point with band energies (56 atoms, 30 k-points, bands at 4 k-points): 21 s on 16 vCPUs (AMD EPYC).", "Our DFT code, r²SCAN DFPT Γ-point phonons, permittivity and Born charges with their ground state (56 atoms, 12 k-points, further k-points of its own for the field's response): 7.0 min on 16 vCPUs (AMD EPYC).", "pydefect, finite-size charge corrections, 16 runs: 2 to 3 s each on 4 vCPUs (AMD EPYC), summing to 41 s.", "Its runs, timed or not, include those on the perfect crystal, and the semilocal search for the defect's structures."]}}